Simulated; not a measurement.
{"formula": "CuCNH2S2", "space_group": "P2_12_12_1", "property": "Pockels effect", "method": {"name": "r²SCAN perturbation theory for χ⁽²⁾, the Raman tensors, the Born charges and the vibrations at Γ, in a clamped cell at 0 K and at low optical frequency", "program": "The DFT code, with our own scripts for combining those by Veithen, Gonze and Ghosez's formula", "known_error": "In our tests on ten bulk crystals with gaps over 1.5 eV in r²SCAN, a main entry was typically 16% from the measured one and 0.6 to 1.3 times it, but three or four times off against films of AlN and GaN, and other entries were rougher."}, "notes": ["r is in Voigt's notation, with x, y and z along a, b and c. Symmetry gives the entries that aren't listed, and all change sign in the inverted crystal.", "Each largest value is over all polarisations of the light and directions of the field. The field's sense, which isn't given, is the one that makes r positive, and its parts' signs follow that.", "A field E changes the refractive index n by −n³rE/2.", "The remaining notes are on the crystal's structure and ground state.", "r²SCAN puts Cu's and Ag's filled d levels too high, so such a compound's gap is typically 0.6 to 1.1 eV too narrow, and can close."], "values": {"largest_r_pm_per_V": 1.26, "largest_n3r_pm_per_V": 13.0, "largest_n3r_over_the_permittivity_along_the_field_pm_per_V": 1.76, "of_the_largest_r": {"light_polarised": "at θ = 45° from z and φ = 90° from x", "field": "along a", "electrons_part_pm_per_V": 0.13, "ions_part_pm_per_V": 1.14, "clamped_permittivity_along_the_field": 7.65, "vibrations_that_give_most": [{"frequency_cm-1": 127, "part_pm_per_V": 0.38, "kinetic_energy": "49% on N, 25% on Cu and 15% on S"}, {"frequency_cm-1": 195, "part_pm_per_V": 0.33, "kinetic_energy": "43% on S, 35% on Cu and 14% on N"}, {"frequency_cm-1": 152, "part_pm_per_V": 0.29, "kinetic_energy": "45% on Cu and 38% on S"}]}, "of_the_largest_n3r_over_the_permittivity": {"light_polarised": "at θ = 47° from z and φ = 33° from x", "field": "at θ = 80° from z and φ = 55° from x", "refractive_index": 2.335, "r_pm_per_V": 0.91, "electrons_part_pm_per_V": 0.1, "ions_part_pm_per_V": 0.81, "clamped_permittivity_along_the_field": 6.6, "vibrations_that_give_most": [{"frequency_cm-1": 120, "part_pm_per_V": 0.22, "kinetic_energy": "65% on Cu and 27% on S"}, {"frequency_cm-1": 184, "part_pm_per_V": 0.19, "kinetic_energy": "47% on S, 31% on N and 14% on Cu"}]}, "r_pm_per_V": {"r41": 1.26, "r52": 0.74, "r63": 0.31}, "electrons_parts_pm_per_V": {"r41": 0.13, "r52": 0.08, "r63": 0.1}, "ions_parts_pm_per_V": {"r41": 1.14, "r52": 0.66, "r63": 0.21}, "refractive_indices_for_light_polarised": {"along a": 2.541, "along b": 2.038, "along c": 2.311}}, "structure": {"cell": {"a": 5.922, "b": 6.651, "c": 9.5}, "sites": [["Cu", "4a", 0.0876, 0.2397, 0.1295], ["C", "4a", 0.0841, 0.0665, 0.7953], ["N", "4a", 0.0013, 0.0905, 0.6674], ["H", "4a", 0.0951, 0.0618, 0.5801], ["H", "4a", 0.1578, 0.6436, 0.846], ["S", "4a", 0.0889, 0.6066, 0.5619], ["S", "4a", 0.14, 0.0183, 0.3152]], "relaxed_in": "r²SCAN", "starting_structure": "a calculated one from the Materials Project"}, "ground_state": {"method": "r²SCAN", "program": "dft", "energy_above_hull_meV_per_atom": 93, "magnetic_order": "none"}, "notes_on_the_results": {"notes": ["The electrons' response keeps r²SCAN's own gap, which is about 1.8 eV on its k-mesh, though a mesh can miss the band edges. The cell is clamped, as above its acoustic resonances, so the part that a piezoelectric strain adds is left out.", "The product n³r is largest for about the same light and field as r.", "The groups that contain hydrogen are held in one orientation here. In a real crystal such groups often turn or are disordered, which can average their share of the effect away. Copper's filled 3d levels lie too high in r²SCAN, which often makes the gap far too narrow, so the electrons' response may be several times too large."]}, "run_times": {"this_property": ["r²SCAN DFPT Raman tensors and χ⁽²⁾ with their ground state (28 atoms, 48 k-points, further k-points of its own for the field's response): 3.6 min on 16 vCPUs (Intel Xeon).", "r²SCAN DFPT Γ-point phonons, permittivity and Born charges with their ground state (28 atoms, 36 k-points, further k-points of its own for the field's response): 2.1 min on 16 vCPUs (Intel Xeon).", "Together these used 91 vCPU-minutes."]}}